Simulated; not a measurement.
{"formula": "Pt2CuAu", "space_group": "R-3m", "property": "orbital make-up of the electronic states", "method": {"name": "r²SCAN, with Löwdin's projections of the states", "program": "our DFT code", "known_error": "In our tests on 61 crystals, our DFT code and VASP agreed within 0.05 eV on a centre and 1 point on a share nine times in ten, but another choice of orbitals often changes a share by 10 to 60% of itself, and typically moves a centre by 0.1 eV, or by 0.3 for an early metal's d and 0.7 for a metal's p."}, "notes": ["Our DFT code projects the states on free atoms' orbitals, made orthogonal by Löwdin's method, and our own script averages over energy, so counts and shares are approximate.", "A shell's centre is the mean energy of the middle 80% of its filled states, over all its element's atoms, and its marks are the means around their 10% and 90% points. Its count includes its share of the bonds, so a formally empty shell has one too.", "Energies are from the Fermi level, and states are counted down to −12 eV. A shell may have gaps between its marks, so its centre is a mean and needn't be a level. Weight in a distant band can pull a mark far out, and the centre too.", "Densities of states are of both spins, and are converged to about 5%, except beside narrow peaks and in dips. Those at the Fermi level are averaged over about 0.1 eV, so beside a steep edge they take in its tail.", "The rest of the states lies in shells that aren't named, such as most elements' outer s, or in no orbital, as between the atoms. Most metals' empty p shells aren't projected on, so their neighbours' counts and shares take in part of that weight.", "These states are calculated without spin–orbit coupling, which would split Au 5d and Pt 5d."], "structure": {"cell": {"a": 2.771, "c": 27.074}, "sites": [["Pt", "6c", 0, 0, 0.2569], ["Cu", "3a", 0, 0, 0], ["Au", "3b", 0, 0, 0.5]], "relaxed_in": "r²SCAN", "starting_structure": "a calculated one from the Alexandria database"}, "values": {"filled_shells": {"Pt 5d": {"electrons_per_atom": 9.1, "centre_eV": -3.09, "lower_mark_eV": -5.7, "upper_mark_eV": -0.7}, "Cu 3d": {"electrons_per_atom": 9.8, "centre_eV": -2.22, "lower_mark_eV": -4.0, "upper_mark_eV": -0.9}, "Au 5d": {"electrons_per_atom": 9.7, "centre_eV": -4.29, "lower_mark_eV": -6.5, "upper_mark_eV": -1.7}}, "states_at_the_fermi_level_per_eV_per_atom": 0.43, "mean_states_per_eV_per_atom_in_ranges_from_the_fermi_level": {"−1.5 to 0 eV": 1.39, "−0.3 to 0 eV": 0.6, "0 to 0.3 eV": 0.42, "0 to 1.5 eV": 0.34}, "shares_at_the_fermi_level_percent": {"Pt 5d": 67, "Cu 3d": 10, "Au 5d": 4, "the rest": 19}, "states_at_the_fermi_level_per_eV_per_atom_of_its_element": {"Pt 5d": 0.58, "Cu 3d": 0.17, "Au 5d": 0.073}}, "ground_state": {"method": "r²SCAN", "program": "our DFT code", "energy_above_hull_meV_per_atom": 33, "magnetic_order": "none"}, "notes_on_the_results": {"notes": ["Within 1.5 eV of the Fermi level the density of states, per eV and atom and averaged over about 0.1 eV, is highest (1.87) at −1.40 eV. Within 1.5 eV of the Fermi level it is lowest (0.30) at +1.25 eV."]}, "run_times": {"this_property": ["Our DFT code, r²SCAN single point with density of states (4 atoms, 15×15×15 k-mesh, 27×27×27 k-mesh for the density of states): 23 s on 16 vCPUs (AMD EPYC)."]}}